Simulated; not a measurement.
{"formula": "AlN", "space_group": "F-43m", "property": "relaxed structure and ground state", "method": {"name": "r²SCAN+D4", "program": "dft", "in_general": "The crystal is relaxed with density functional theory in a plane-wave PAW code, using r²SCAN+D4, with spin. That is r²SCAN, a meta-GGA functional, with the D4 correction for dispersion forces. DFT starts from a learned potential's guess (PET-MAD or PET-OMat) where that lies near the starting structure, and from the starting structure too where the guess goes far. A few collinear magnetic orders are tried wherever a moment survives, and the relaxation keeps the starting symmetry unless such an order lowers it. All this is at 0 K, for perfectly ordered crystals, without zero-point energy, spin–orbit coupling or a Hubbard U. D4 adds an attraction between pairs of atoms, whose strength goes by their elements, their numbers of neighbours and their estimated charges, and a term for triples. For many elements the pairs' strength can change abruptly with the number of neighbours, which put steps of up to 40 meV per atom in the energies of their measured crystals as we scaled the cells. Such steps turned up with Be, Na, Mg, K, Ca, Cr, Mn, Fe, Co, Ni, Rb, Sr, Tc, Ru, Pd, In, Sn, Cs, Ba, Eu, Re, Os, Tl and Pb, though seldom with some of them. Smaller ones, of up to about 7 meV per atom, also turned up with some of the other elements, most often Mo and W."}, "structure": {"cell": {"a": 4.358}, "sites": [["Al", "4a", 0, 0, 0], ["N", "4c", 0.25, 0.25, 0.25]], "relaxed_in": "r²SCAN+D4", "starting_structure": "a calculated one from the Materials Cloud three-dimensional crystals database, as copied in the data set Massive Atomic Diversity", "before_relaxation": {"space_group": "F-43m", "cell": {"a": 4.378}, "sites": [["Al", "4a", 0, 0, 0], ["N", "4c", 0.25, 0.25, 0.25]]}}, "values": {"volume_Å3_per_atom": 10.35, "density_g_per_cm3": 3.29, "formation_energy_eV_per_atom": -1.661, "band_gap_eV": 3.95, "least_direct_gap_eV": 4.92, "magnetic_order": "none"}, "notes_on_the_results": {"notes": ["Relaxed AlN: space group F-43m, 2 atoms in the primitive cell, 10.35 Å³ per atom, 3.29 g/cm³", "Neighbours: Al has 4 N at 1.89 Å [AlN₄ tetrahedron]. N has 4 Al at 1.89 Å. The shortest Al–Al distance is 3.08 Å.", "Formation energy: −1.661 eV per atom, from fcc Al (space group Fm-3m) and N₂ molecules.", "Magnetism: no moments survive from a start with parallel spins.", "Band gap (r²SCAN+D4): 3.95 eV, indirect, from Γ to X. The least direct gap is 4.92 eV, at Γ."]}, "run_times": {"this_calculation": ["r²SCAN+D4 single point, 2 runs (2 atoms): 1 s (12×12×12 k-mesh) and 3 s (432 k-points, spin-polarised) on 4 vCPUs.", "r²SCAN+D4 relaxation (2 atoms, 432 k-points, 4 steps): 2 s on 4 vCPUs (Intel Xeon).", "r²SCAN+D4 single point with band energies, 3 runs (2 atoms, 432 k-points): from 1 s (bands at 96 k-points) to 1 s (bands at 6 k-points) on 4 vCPUs, summing to 3 s.", "Together these used 36 vCPU-seconds."]}}